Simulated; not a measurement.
{"material": "amorphous As₂₈Ge₈Te₄₀Se₂₄", "nominal_atomic_percent": {"As": 28.0, "Ge": 8.0, "Se": 24.0, "Te": 40.0}, "how_its_cells_were_made": "A learned potential (a NEP) cooled 6 melts of about 100 atoms (starting temperature 1200 K) at 0.7 K/ps, under 0.3 GPa, and another, PET-MAD, annealed them. VASP, in r²SCAN+rVV10 without spin, then relaxed each glass's atoms and volume at 0 K. The melts were cooled under a load, which was chosen to bring six trial glasses near their measured densities. So fast a quench leaves more disorder than a real glass has, and the composition may really crystallise or unmix.", "cell": "Number 6 of 6. One cell's values scatter about the glass's.", "atoms_in_the_cell": {"As": 28, "Ge": 8, "Se": 24, "Te": 40}, "structure": {"method": "A learned potential's quench, last relaxed in r²SCAN+rVV10 by our DFT code.", "cubic_cell_side_angstrom": 14.791, "positions_angstrom": {"As": [[9.55, 0.35, 0.8], [1.58, 14.14, 14.76], [11.14, 6.62, 7.29], [13.85, 8.52, 3.07], [1.7, 9.28, 0.98], [12.04, 5.77, 1.76], [12.19, 9.33, 14.72], [6.84, 1.63, 7.32], [10.42, 11.92, 2.12], [8.06, 14.3, 6.82], [11.71, 2.17, 13.6], [8.48, 12.9, 0.83], [9.85, 5.98, 9.3], [11.45, 7.7, 3.29], [4.58, 5.98, 13.4], [8.78, 5.94, 4.3], [14.22, 0.77, 12.62], [4.1, 8.95, 11.32], [5.35, 0.25, 8.72], [0.16, 0.92, 2.71], [4.28, 2.17, 13.72], [1.5, 7.06, 11.38], [8.0, 4.94, 7.92], [7.02, 13.35, 2.78], [6.45, 2.57, 0.1], [14.65, 8.17, 12.92], [12.3, 5.44, 11.98], [6.46, 5.18, 3.85]], "Ge": [[11.52, 13.75, 8.2], [1.53, 0.05, 6.02], [2.53, 8.18, 8.13], [9.89, 3.97, 14.32], [5.26, 4.69, 0.57], [14.08, 0.2, 9.19], [14.33, 6.27, 8.29], [3.08, 3.41, 5.29]], "Se": [[9.32, 4.28, 5.96], [6.63, 6.24, 1.7], [14.19, 14.14, 1.01], [14.26, 9.98, 4.94], [11.34, 14.31, 2.17], [10.44, 6.13, 13.42], [8.17, 2.79, 8.99], [1.07, 8.92, 9.89], [3.79, 8.14, 1.13], [0.3, 13.86, 4.24], [1.53, 9.89, 13.43], [12.62, 13.45, 10.32], [10.26, 0.22, 13.27], [12.38, 12.47, 6.38], [1.31, 1.63, 13.89], [12.75, 4.79, 7.32], [2.77, 5.34, 3.86], [0.25, 1.81, 10.62], [7.79, 3.56, 13.16], [12.53, 1.06, 7.59], [1.31, 6.69, 6.73], [13.45, 10.41, 1.63], [9.27, 13.82, 8.88], [0.32, 5.24, 10.27]], "Te": [[5.1, 11.69, 14.67], [6.81, 10.84, 6.65], [1.11, 13.47, 8.18], [3.89, 1.59, 3.55], [9.02, 11.6, 4.35], [2.0, 9.93, 4.36], [4.68, 7.26, 9.34], [2.93, 4.03, 1.64], [0.45, 6.9, 0.34], [0.75, 2.54, 6.11], [5.32, 9.97, 2.05], [9.14, 10.96, 12.91], [7.62, 1.02, 3.7], [6.71, 0.27, 11.03], [12.77, 8.31, 8.56], [0.47, 13.05, 12.64], [9.86, 4.23, 2.35], [7.48, 8.13, 6.39], [6.68, 11.5, 9.29], [4.44, 4.15, 7.4], [4.79, 13.97, 1.49], [9.84, 0.54, 5.2], [4.07, 11.34, 10.16], [12.59, 2.11, 3.1], [6.36, 9.35, 12.58], [3.47, 2.1, 8.96], [11.29, 3.1, 11.21], [13.73, 4.69, 3.43], [4.28, 3.95, 11.78], [8.83, 8.39, 9.39], [4.11, 14.53, 5.65], [10.96, 10.42, 5.95], [10.02, 8.94, 1.46], [2.91, 10.43, 6.87], [10.73, 9.47, 11.09], [5.18, 7.08, 5.16], [4.36, 14.71, 12.33], [11.68, 11.74, 13.74], [13.95, 4.41, 13.73], [7.07, 6.66, 12.9]]}}, "density": {"method": "The volume that VASP's r²SCAN+rVV10 gave after the learned potential's quench.", "known_error": "It was about 4% under the measured density in 32 chalcogenide glasses and films.", "g_per_cm3": 4.97}, "thermal_conductivity": {"method": "Calculated by the harmonic theory of Allen and Feldman, in r²SCAN+rVV10 without spin, by our plane-wave PAW DFT code. That relaxed the cell's atoms again at its volume, to 0.003 eV/Å, and found its force constants by perturbation theory, at 300 eV and Γ. They were interpolated to 4×4×4 wavevectors, with the long-ranged forces of the Born charges. A mode's diffusivity sums its couplings to the others by the heat flux, and we gave that sum's delta function a Gaussian's standard deviation of 0.32 meV, which is four spacings of the lower half of the modes. The modes have Bose–Einstein statistics, and the structure is frozen at every temperature. Anharmonicity, the long free paths of sound waves, any electrons' heat and a film's interfaces are left out.", "known_error": "It usually reads low, and it failed its check on changes. For about 35 chalcogenide glasses and films at room temperature, it gave a median of about 0.75 of the measured value, and 0.6 to 1.15 for eight in ten. Most bulk selenides read about 0.7, as did Ge₂Sb₂Te₅, the best-measured film, while one laboratory's films and two Te-rich glasses mostly read high. It followed the changes among bulk Ge–Ga–Se glasses, but among like tellurides it did worse than assuming none. Other temperatures are unchecked, and many such glasses soften or crystallise below 600 K.", "at_300_k_w_per_m_k": 0.13, "along_x_y_and_z_at_300_k_w_per_m_k": [0.134, 0.11, 0.146], "by_temperature_w_per_m_k": {"100 K": 0.122, "150 K": 0.126, "200 K": 0.128, "250 K": 0.129, "300 K": 0.13, "400 K": 0.131, "500 K": 0.131, "600 K": 0.131}}, "dielectric_response": {"method": "Perturbation theory in r²SCAN+rVV10 by our DFT code, on one shifted k-point, with the ions' part from the harmonic modes at Γ. One soft mode can dominate that part in a cell.", "known_error": "These weren't checked against measurements, and defect levels in a quenched cell's gap can inflate them. In 99 chalcogenide cells the electronic constant was a median 6% above that of a method in VASP, and the static one 9%. In this cell, the program warned that the k-points may be too few for this response.", "electronic_dielectric_constant": 12.9, "static_dielectric_constant": 19.2, "mean_born_charges_e": {"As": 1.0, "Ge": 2.31, "Se": -1.38, "Te": -0.34}}, "run_times": ["r²SCAN+rVV10 relaxation, perturbation theory with a field and Allen–Feldman sums in our DFT code (100 atoms): 2,688 s on 16 vCPUs (AMD EPYC)."]}